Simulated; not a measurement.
{"formula": "Ba6BiP3", "space_group": "P2_1/m", "property": "refractive index and optical absorption", "method": {"name": "r²SCAN+rVV10 by independent particles, moved to HSE06's gap, without excitons, local fields, phonons or spin–orbit coupling", "program": "dft", "known_error": "In our tests on 54 crystals with direct gaps over 1.2 eV, it missed the refractive index measured below the gap by 3% on average, while Abbe numbers were about a quarter too high, and absorption near the edge was often only half the measured."}, "notes": ["If p, d or f levels of Bi form a band edge, spin–orbit coupling mixes them, which can brighten a weak or forbidden transition, though not one that parity forbids, and can shrink the spread between polarisations.", "The onsets share the error of HSE06's gap. In our tests on 56 compounds of Tl, Pb or Bi, HSE06 without spin–orbit coupling missed the measured gap by 0.5 eV on average, and was usually too wide.", "The remaining notes are on the crystal's structure and ground state.", "Without spin–orbit coupling, the gap in r²SCAN+rVV10 of a compound of Pb, Bi or Po can be far wider than the real one, as it is in PbTe and Bi₂Te₃.", "With spin–orbit coupling a gap in r²SCAN+rVV10 is usually too narrow, so it needn't be nearer the real one than the gap without."], "caution": "Some of these results are doubtful; see the notes after them.", "values": {"refractive_index_at_long_wavelengths": 2.83, "electronic_permittivity": 8.0, "refractive_index_at_589_nm": 3.41, "refractive_index_at_589_nm_by_polarisation": {"along b": 3.13, "at 49° from c": 3.31, "at 32° from a": 3.76}, "birefringence_at_long_wavelengths": 0.047, "birefringence_at_589_nm": 0.627, "abbe_number": null, "onset_of_direct_absorption_at_1_per_μm_eV": 1.01, "onset_above_band_gap_eV": 0.04, "onset_of_direct_absorption_at_10_per_μm_eV": 2.0, "direct_absorption_at_589_nm_per_μm": 12, "efficiency_of_an_ideal_solar_cell_0.5_μm_thick_by_direct_absorption_percent": 27.9}, "structure": {"cell": {"a": 12.933, "b": 4.862, "c": 13.396, "beta": 107.54}, "sites": [["Ba", "2e", 0.0304, 0.25, 0.3985], ["Ba", "2e", 0.1053, 0.25, 0.9461], ["Ba", "2e", 0.377, 0.25, 0.5454], ["Ba", "2e", 0.5799, 0.25, 0.9125], ["Ba", "2e", 0.7031, 0.25, 0.2414], ["Ba", "2e", 0.7829, 0.25, 0.7282], ["Bi", "2e", 0.4377, 0.25, 0.2985], ["P", "2e", 0.0415, 0.25, 0.1688], ["P", "2e", 0.3374, 0.25, 0.911], ["P", "2e", 0.8169, 0.25, 0.4945]], "relaxed_in": "r²SCAN+rVV10", "starting_structure": "a calculated one from the Alexandria database"}, "ground_state": {"method": "r²SCAN+rVV10", "program": "dft", "energy_above_hull_meV_per_atom": 18, "magnetic_order": "none"}, "notes_on_the_results": {"notes": ["Every transition is moved up by 0.28 eV, which makes the least direct gap 0.97 eV, as in HSE06. That is also its band gap.", "The transition across r²SCAN+rVV10's least direct gap, at Γ, is weak: its Kane energy 2|p|²/m is 0.67 eV, as a mean over polarisations. The first transition at that point whose mean Kane energy is 1 eV or more lies 1.21 eV higher.", "Some polarisation reaches 1 per μm at 0.97 eV, and at 1.76 eV all of them do, a spread of 0.79 eV. The first polarisation lies along b and the last at 28° from c, 90° apart.", "Up to 8 eV, the mean ε₂, smoothed, has peaks of 0.97 at 1.2 eV and 9.9 at 2.8 eV.", "Light of 589 nm lies above the direct gap, so the index there is the real part of a complex one, which we haven't tested and which can change fast with the wavelength. The mean index rises by 0.2251 from 656 to 486 nm, for an Abbe number of 10.7, which doesn't count, since the crystal absorbs at or near those wavelengths.", "Sunlight (AM1.5G) offers 50.0 mA/cm² above the band gap of 0.97 eV, of which a film 500 nm thick on a mirror, with no reflection at its front, absorbs 44.8. With only the radiative loss of a perfect absorber with that gap, a film's efficiency would be 27.9%.", "Spin–orbit coupling, which is left out, narrows the least direct gap by 0.19 eV, and may move the onsets by as much."]}, "run_times": {"this_property": ["HSE06 single point with band energies (20 atoms, 15 k-points, bands at 8 k-points): 36 s on 32 vCPUs (AMD EPYC).", "r²SCAN+rVV10 single point with independent-particle optics, 2 runs (20 atoms, 48 k-points): 41 s (1 k-point for the optics, 96 empty bands) and 27 min (194 empty bands) on 16 vCPUs (AMD EPYC).", "Together these used 7.6 vCPU-hours."]}}